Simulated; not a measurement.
{"material": "amorphous Ho₀.₆Ta₀.₄O₁.₉ on GaN", "family": "amorphous insulators on GaN and silicon carbide", "design": {"channel": "GaN", "host": "Ho", "guest": "Ta", "share": 0.4, "nitrogen": 0}, "what": "one cell of amorphous Ho₀.₆Ta₀.₄O₁.₉", "formula": "Ho20Ta14O65", "method": "Quenched from the melt with the learned potential PET-MAD, which also gave the vibrations, and relaxed with its cell in r²SCAN (our DFT code). The gap with vibrations is from one snapshot, so its difference from the gap at rest is noisy. A gap is at Γ. It passes over one filled level for every 20 anions, and up to as many empty ones that are spread over fewer than ten atoms. The optical permittivity is from r²SCAN in VASP.", "check_against_measurements": {"summary": "Barriers for holes were compared with 18 photoemission values from three groups, mostly of simple oxides on GaN. A change of insulator within one group's values was 0.63 eV off, against 1.03 eV for predicting no change, but among the metal oxides alone it was hardly better than predicting no change. Barriers for electrons failed the same check (1.6 eV off, no better than no change), and oxynitrides, the interface's own dipole and the other properties are unchecked.", "properties": {"barrier for holes": {"bar": "missed, with an error in a change of 0.63 eV, where 0.5 was allowed and predicting no change gives 1.03", "least_change_taken_as_resolved": "0.65 eV"}}, "failed": {"barrier for electrons": "an error in a change of 1.63 eV, against a bar of 0.50 and 1.60 for predicting no change"}}, "known_limit": "Against 12 measured cases on GaN and SiC, ten of this method's conduction edges were within about 0.8 eV, as often high as low. MgO's was about 3 eV too low, and that of an oxide of Al and Ti 1.5 eV too high. So a change in the barrier for electrons between insulators was no better than predicting none. Where our DFT code holds a lanthanide's 4f shell in the core, it uses pslibrary's PAW files with an added f projector. That projector was set by agreement with VASP, so a repeat in VASP isn't wholly independent.", "caveats": ["The learned potential treated Ho as Y. DFT has Ho with its 4f shell in the core, so the edges leave out any 4f levels.", "By our own rule, a cell is partly crystallised if its cations' strongest Bragg peak is over half a perfect crystal's. Glassy ones have 0.15 to 0.4 of it, and some lie between.", "The hybrid's gaps of these glasses can miss those of real films by about 2 eV either way. Silica's is 9.9 eV against a measured 8.9 (Afanas'ev and Stesmans, 2000), and MgO's barriers on GaN are 2.3 eV for holes and 0.1 for electrons, against a measured 1.2 and 2.8 (Supardan and colleagues, 2019)."], "quench_ps": 14.1, "partly_crystallised": false, "density_g_cm3": 8.543, "optical_permittivity_zz": 4.048, "gap_ev": {"r2scan": 4.598, "hse06": 5.426, "dielectric_dependent_pbe0": 6.17, "dielectric_dependent_pbe0_with_vibrations": 6.216}, "cations": {"Ho": {"anions_around": 7.25, "median_bond_angstrom": 2.304}, "Ta": {"anions_around": 5.786, "median_bond_angstrom": 1.979}}, "largest_force_left_ev_angstrom": 0.039, "structure_from_learned_potential": {"lattice_angstrom": [[11.062, 0.0, 0.0], [0.0, 11.062, 0.0], [0.0, 0.0, 11.062]], "sites_fractional": [["O", 0.0409, 0.2788, 0.3902], ["O", 0.5312, 0.0286, 0.0024], ["O", 0.8943, 0.155, 0.2285], ["Ho", 0.9698, 0.8576, 0.4275], ["Ho", 0.9114, 0.1848, 0.5126], ["O", 0.6055, 0.4061, 0.3861], ["Ta", 0.5532, 0.1538, 0.6059], ["Ho", 0.7417, 0.3286, 0.2404], ["O", 0.2193, 0.0853, 0.9289], ["O", 0.1015, 0.0286, 0.4043], ["Ta", 0.1697, 0.9384, 0.0203], ["O", 0.7278, 0.1431, 0.5878], ["O", 0.7662, 0.9293, 0.7824], ["Ho", 0.2449, 0.6322, 0.2418], ["O", 0.5906, 0.9665, 0.552], ["O", 0.8674, 0.3755, 0.08], ["O", 0.8306, 0.3676, 0.424], ["Ta", 0.2459, 0.5839, 0.5815], ["O", 0.7753, 0.5382, 0.2634], ["O", 0.5402, 0.7783, 0.907], ["Ho", 0.4332, 0.3206, 0.3077], ["Ho", 0.0391, 0.0774, 0.7768], ["O", 0.8432, 0.1393, 0.8514], ["O", 0.7295, 0.5137, 0.6318], ["O", 0.1328, 0.7969, 0.3193], ["O", 0.1121, 0.4968, 0.9999], ["O", 0.3742, 0.2316, 0.1337], ["O", 0.0455, 0.5455, 0.2295], ["Ho", 0.8935, 0.8215, 0.9445], ["O", 0.6094, 0.8576, 0.2701], ["Ta", 0.699, 0.0534, 0.8923], ["O", 0.207, 0.5532, 0.4192], ["Ho", 0.9303, 0.1848, 0.0317], ["O", 0.8184, 0.804, 0.5661], ["Ho", 0.0167, 0.4728, 0.4111], ["Ho", 0.9131, 0.6423, 0.6659], ["Ta", 0.5236, 0.201, 0.0603], ["Ta", 0.9672, 0.516, 0.0827], ["O", 0.1246, 0.0113, 0.1826], ["Ho", 0.3862, 0.0359, 0.8344], ["O", 0.4237, 0.2325, 0.9103], ["O", 0.3614, 0.6854, 0.0785], ["Ta", 0.2474, 0.9182, 0.3023], ["Ta", 0.7639, 0.957, 0.6053], ["Ho", 0.2355, 0.6437, 0.9375], ["Ta", 0.0521, 0.3649, 0.737], ["O", 0.2208, 0.371, 0.7786], ["O", 0.0718, 0.7542, 0.5722], ["O", 0.5849, 0.5138, 0.8477], ["O", 0.586, 0.3035, 0.6851], ["O", 0.6216, 0.6761, 0.12], ["O", 0.2549, 0.2027, 0.3332], ["O", 0.5763, 0.3612, 0.1277], ["O", 0.2632, 0.8555, 0.8724], ["O", 0.8974, 0.3065, 0.667], ["O", 0.3855, 0.154, 0.6777], ["Ta", 0.7148, 0.7021, 0.2591], ["Ho", 0.4912, 0.8361, 0.102], ["O", 0.1072, 0.7792, 0.0362], ["O", 0.0824, 0.4928, 0.6066], ["Ta", 0.7252, 0.5072, 0.4614], ["O", 0.0986, 0.2133, 0.6345], ["O", 0.8819, 0.5997, 0.4699], ["O", 0.3721, 0.4855, 0.2273], ["O", 0.2035, 0.9818, 0.6745], ["O", 0.575, 0.0606, 0.7698], ["O", 0.4681, 0.1961, 0.4671], ["O", 0.767, 0.9686, 0.0317], ["O", 0.6359, 0.6619, 0.4108], ["O", 0.3147, 0.9325, 0.1306], ["O", 0.6217, 0.1538, 0.2087], ["O", 0.1008, 0.2533, 0.1262], ["O", 0.6682, 0.2237, 0.9496], ["O", 0.3658, 0.7844, 0.3038], ["O", 0.3532, 0.4753, 0.9412], ["O", 0.7839, 0.6979, 0.8135], ["O", 0.3094, 0.7469, 0.5771], ["Ho", 0.4865, 0.8125, 0.4746], ["Ho", 0.4232, 0.3857, 0.7717], ["O", 0.9375, 0.4822, 0.8059], ["O", 0.8481, 0.8097, 0.2624], ["O", 0.3392, 0.9679, 0.4378], ["O", 0.9321, 0.0162, 0.6252], ["Ho", 0.7518, 0.3698, 0.7803], ["O", 0.045, 0.2597, 0.8813], ["Ho", 0.2338, 0.3024, 0.9796], ["Ho", 0.49, 0.5286, 0.0687], ["Ta", 0.0995, 0.1688, 0.2744], ["Ho", 0.2566, 0.1283, 0.5282], ["O", 0.0245, 0.8216, 0.7894], ["O", 0.8229, 0.0011, 0.428], ["O", 0.0091, 0.9949, 0.9715], ["O", 0.8831, 0.6514, 0.043], ["Ho", 0.7501, 0.0024, 0.2451], ["O", 0.3753, 0.4873, 0.6034], ["O", 0.2002, 0.6429, 0.7476], ["Ta", 0.6156, 0.6785, 0.7971], ["Ta", 0.1705, 0.8168, 0.7006], ["O", 0.5546, 0.7254, 0.6514]]}, "structure_after_r2scan": {"lattice_angstrom": [[10.839, 0.058, -0.366], [0.058, 10.865, -0.026], [-0.366, -0.026, 11.355]], "sites_fractional": [["O", 0.0892, 0.2797, 0.3979], ["O", 0.526, 0.0253, 0.9967], ["O", 0.9033, 0.165, 0.2359], ["Ho", 0.9695, 0.8633, 0.4258], ["Ho", 0.9184, 0.1842, 0.4977], ["O", 0.6112, 0.4047, 0.356], ["Ta", 0.545, 0.1508, 0.6172], ["Ho", 0.7474, 0.3272, 0.2244], ["O", 0.2158, 0.091, 0.9354], ["O", 0.0753, 0.0385, 0.4092], ["Ta", 0.167, 0.9448, 0.0255], ["O", 0.721, 0.1497, 0.583], ["O", 0.7848, 0.9552, 0.7765], ["Ho", 0.2518, 0.6375, 0.2583], ["O", 0.5836, 0.9661, 0.5647], ["O", 0.8704, 0.3814, 0.0797], ["O", 0.8476, 0.3668, 0.405], ["Ta", 0.2473, 0.584, 0.5946], ["O", 0.7801, 0.5404, 0.2495], ["O", 0.5283, 0.7774, 0.888], ["Ho", 0.4386, 0.2928, 0.3164], ["Ho", 0.0389, 0.0728, 0.775], ["O", 0.7883, 0.1859, 0.8605], ["O", 0.7368, 0.5084, 0.6022], ["O", 0.1366, 0.8094, 0.3221], ["O", 0.1061, 0.4987, 0.0062], ["O", 0.3772, 0.2436, 0.1326], ["O", 0.0559, 0.5524, 0.2364], ["Ho", 0.9013, 0.8162, 0.9322], ["O", 0.6109, 0.8663, 0.2312], ["Ta", 0.6954, 0.0432, 0.9005], ["O", 0.2157, 0.566, 0.4318], ["Ho", 0.9226, 0.1948, 0.0229], ["O", 0.817, 0.809, 0.5591], ["Ho", 0.0297, 0.474, 0.4088], ["Ho", 0.9105, 0.6452, 0.6511], ["Ta", 0.5256, 0.1971, 0.0679], ["Ta", 0.9671, 0.5238, 0.0922], ["O", 0.1086, 0.0036, 0.1808], ["Ho", 0.3755, 0.0404, 0.8346], ["O", 0.429, 0.2293, 0.9171], ["O", 0.3532, 0.6804, 0.0953], ["Ta", 0.2558, 0.9303, 0.3089], ["Ta", 0.7675, 0.9666, 0.5988], ["Ho", 0.2314, 0.6403, 0.9455], ["Ta", 0.0526, 0.3634, 0.7319], ["O", 0.2207, 0.3706, 0.7937], ["O", 0.0744, 0.7561, 0.5753], ["O", 0.5967, 0.5082, 0.8275], ["O", 0.5814, 0.3001, 0.6956], ["O", 0.6114, 0.6679, 0.1085], ["O", 0.2667, 0.1308, 0.3157], ["O", 0.5994, 0.3556, 0.077], ["O", 0.2669, 0.8582, 0.8885], ["O", 0.8977, 0.3032, 0.6511], ["O", 0.3775, 0.1625, 0.6839], ["Ta", 0.7142, 0.7105, 0.2432], ["Ho", 0.4861, 0.8314, 0.0735], ["O", 0.0989, 0.7835, 0.025], ["O", 0.0867, 0.4905, 0.6039], ["Ta", 0.7332, 0.5095, 0.4378], ["O", 0.101, 0.2117, 0.6389], ["O", 0.8901, 0.6038, 0.4581], ["O", 0.3692, 0.4736, 0.2487], ["O", 0.2093, 0.9882, 0.6899], ["O", 0.5668, 0.0556, 0.7772], ["O", 0.4466, 0.2005, 0.4831], ["O", 0.7538, 0.9175, 0.0085], ["O", 0.6417, 0.6679, 0.3882], ["O", 0.3142, 0.934, 0.137], ["O", 0.5924, 0.1721, 0.239], ["O", 0.1027, 0.2539, 0.128], ["O", 0.7201, 0.1448, 0.0601], ["O", 0.3744, 0.7925, 0.3173], ["O", 0.3584, 0.4751, 0.9545], ["O", 0.7878, 0.7021, 0.7993], ["O", 0.316, 0.7491, 0.6018], ["Ho", 0.4745, 0.8105, 0.4939], ["Ho", 0.4266, 0.3831, 0.7882], ["O", 0.9397, 0.4888, 0.7866], ["O", 0.8494, 0.8202, 0.2612], ["O", 0.3266, 0.9573, 0.4657], ["O", 0.9388, 0.0211, 0.6141], ["Ho", 0.7584, 0.3745, 0.7579], ["O", 0.0323, 0.2588, 0.8735], ["Ho", 0.2298, 0.3044, 0.9834], ["Ho", 0.4787, 0.5162, 0.104], ["Ta", 0.0903, 0.1637, 0.2689], ["Ho", 0.2453, 0.1313, 0.5291], ["O", 0.0267, 0.8371, 0.7824], ["O", 0.809, 0.01, 0.4206], ["O", 0.998, 0.0071, 0.9634], ["O", 0.8753, 0.6563, 0.0436], ["Ho", 0.7455, 0.0101, 0.2298], ["O", 0.375, 0.48, 0.6224], ["O", 0.2018, 0.6435, 0.7572], ["Ta", 0.6164, 0.6756, 0.7917], ["Ta", 0.1747, 0.8186, 0.7076], ["O", 0.5618, 0.7072, 0.641]]}, "run_times": ["r²SCAN and HSE06 on the channel's crystal in our DFT code (4 atoms): 11 s on 16 vCPUs (Intel Xeon).", "melt, quench and vibrations of the glass with PET-MAD, 6 runs (99 atoms): 1,888 to 2,299 s each on 4 vCPUs (AMD EPYC).", "r²SCAN relaxation of the glass in our DFT code, 6 runs (99 atoms): 182 to 586 s each on 16 vCPUs (Intel Xeon).", "levels of the glass in our DFT code, once with HSE06 and twice with dielectric-dependent PBE0, 6 runs (99 atoms): 315 to 493 s each on 16 vCPUs (Intel Xeon).", "melt and quench of the insulator on the channel with PET-MAD, 10 runs (281 atoms): 806 to 1,570 s each on 16 vCPUs (AMD EPYC, Intel Xeon).", "r²SCAN relaxation of the stack in our DFT code, 10 runs (371 atoms): 533 to 1,137 s each on 16 vCPUs (Intel Xeon)."]}